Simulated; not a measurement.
{"formula": "NiSi2P3", "space_group": "Imm2", "property": "phonon spectrum", "method": {"name": "harmonic phonons by finite displacements in r²SCAN", "program": "The DFT code for the forces and phonopy 4.13 for the interpolation, with our own scripts for the force constants and sums", "known_error": "In our tests on crystals that r²SCAN makes metals without moments, the entropy at 298 K was typically 2% from the measured one and at worst 13% too low (13 crystals), the highest optical frequency at Γ, without any longitudinal shift, typically 4% and at worst 14% (14), and the zone's boundary wasn't tested."}, "notes": ["The force constants are from frozen waves at 12 distinct wavevectors, on a superlattice that is at least 10 Å across.", "The electrons are smeared by 0.15 eV, which weakens any anomaly that comes from the Fermi surface.", "The sums over the modes are given whether or not the crystal survives to each temperature, and leave out anharmonicity, thermal expansion and the electrons' part.", "The k-points can move a metal's low modes far: in our tests a denser mesh raised one by half in one metal, and made a large imaginary one real in another.", "An instability that the Fermi surface causes between the calculated wavevectors could be missed, as could a weak one to a uniform strain.", "The Debye temperature is that of a Debye spectrum with the same mean frequency, and can lie far from the usual one, which rests on the sound waves.", "The dispersion's lines are in the reciprocal axes of the conventional cell, and run from Γ up to the wave that doubles the primitive cell. A point with * is interpolated, which is least sure for the lowest branches, and can make a real mode imaginary.", "Wavevectors q are in the reciprocal axes of the conventional cell. After ≡ comes the shortest equivalent one."], "structure": {"cell": {"a": 3.511, "b": 11.086, "c": 5.284}, "sites": [["Ni", "2a", 0, 0, 0], ["Si", "4d", 0, 0.3352, 0.0098], ["P", "2b", 0, 0.5, 0.2585], ["P", "4d", 0, 0.162, 0.2408]], "relaxed_in": "r²SCAN", "starting_structure": "a calculated one from the Materials Project"}, "values": {"has_imaginary_modes": false, "highest_frequency_cm-1": 517, "optical_frequencies_at_gamma_cm-1": [143, 165, 199, 202, 295, 302, 343, 354, 368, 458, 459, 465, 480, 505, 517], "frequencies_at_zone_boundary_cm-1": {"q = (1/2, 0, 1/2)": [78, 107, 135, 179, 189, 198, 270, 298, 298, 357, 367, 382, 450, 450, 471, 473, 480, 480], "q = (1/2, 1/2, 0)": [90, 133, 145, 163, 188, 192, 254, 274, 306, 360, 372, 384, 456, 456, 471, 473, 479, 485], "q = (0, 0, 1) ≡ (0, 1, 0)": [95, 96, 130, 130, 156, 168, 198, 219, 306, 354, 363, 401, 457, 468, 476, 486, 512, 513], "q = (0, 1/2, 1/2)": [107, 114, 128, 135, 135, 140, 215, 246, 301, 354, 375, 382, 466, 471, 472, 478, 502, 508]}, "dispersion_cm-1": {"(ζ, 0, 0)": {"ζ = 0": [0, 0, 0, 143, 165, 199, 202, 295, 302, 343, 354, 368, 458, 459, 465, 480, 505, 517], "ζ = 1/4*": [75, 96, 131, 184, 187, 196, 219, 293, 299, 349, 358, 360, 450, 458, 464, 477, 487, 496], "ζ = 1/2": [91, 121, 145, 162, 188, 194, 252, 288, 299, 361, 375, 378, 456, 458, 467, 474, 480, 486], "ζ = 3/4*": [102, 130, 133, 150, 160, 211, 234, 261, 289, 355, 363, 382, 456, 465, 470, 483, 483, 498], "ζ = 1": [95, 96, 130, 130, 156, 168, 198, 219, 306, 354, 363, 401, 457, 468, 476, 486, 512, 513]}, "(0, ζ, 0)": {"ζ = 0": [0, 0, 0, 143, 165, 199, 202, 295, 302, 343, 354, 368, 458, 459, 465, 480, 505, 517], "ζ = 1/4*": [26, 37, 60, 138, 166, 191, 198, 288, 302, 347, 354, 373, 458, 459, 468, 481, 504, 516], "ζ = 1/2": [51, 73, 113, 128, 167, 176, 184, 269, 303, 354, 355, 385, 458, 463, 472, 483, 505, 515], "ζ = 3/4*": [74, 105, 113, 145, 164, 168, 174, 243, 305, 354, 361, 396, 458, 468, 474, 485, 509, 514], "ζ = 1": [95, 96, 130, 130, 156, 168, 198, 219, 306, 354, 363, 401, 457, 468, 476, 486, 512, 513]}, "(0, 0, ζ)": {"ζ = 0": [0, 0, 0, 143, 165, 199, 202, 295, 302, 343, 354, 368, 458, 459, 465, 480, 505, 517], "ζ = 1/4*": [69, 71, 112, 132, 157, 177, 177, 288, 301, 353, 360, 372, 462, 464, 465, 478, 507, 511], "ζ = 1/2": [107, 119, 125, 129, 130, 135, 212, 268, 293, 354, 374, 384, 466, 471, 471, 475, 502, 512], "ζ = 3/4*": [97, 108, 109, 112, 148, 158, 232, 242, 293, 354, 367, 395, 462, 472, 473, 481, 507, 513], "ζ = 1": [95, 96, 130, 130, 156, 168, 198, 219, 306, 354, 363, 401, 457, 468, 476, 486, 512, 513]}}, "density_of_states": {"bin_width_cm-1": 40, "percent_of_modes": [0, 1, 8, 11, 12, 4, 5, 8, 6, 10, 0, 22, 11]}, "mean_frequency_cm-1": 311, "mean_frequency_by_element_cm-1": {"Ni": 197, "Si": 346, "P": 326}, "debye_temperature_of_the_mean_frequency_K": 597, "widest_gap_cm-1": 48, "branch_groups": [{"branches": 9, "range_cm-1": [0, 306], "kinetic_energy_percent": {"P": 41, "Si": 31, "Ni": 29}}, {"branches": 3, "range_cm-1": [343, 401], "kinetic_energy_percent": {"P": 85, "Ni": 13}}, {"branches": 6, "range_cm-1": [449, 517], "kinetic_energy_percent": {"Si": 53, "P": 46}}], "zero_point_energy_meV_per_atom": 57.8, "vibrational_free_energy_meV_per_atom": {"50 K": 58, "100 K": 56, "200 K": 47, "298 K": 29, "600 K": -62, "1000 K": -240}, "vibrational_entropy_J_per_K_mol_atoms": {"50 K": 1.1, "100 K": 4.8, "200 K": 13.3, "298 K": 20.7, "600 K": 36.3, "1000 K": 48.6}, "isochoric_heat_capacity_J_per_K_mol_atoms": {"50 K": 2.8, "100 K": 8.3, "200 K": 16.5, "298 K": 20.3, "600 K": 23.6, "1000 K": 24.5}, "isochoric_specific_heat_at_298_K_J_per_g_K": 0.586, "mean_on_site_force_constant_N_per_m": {"Ni": 168, "Si": 233, "P": 225}, "rms_displacement_along_one_axis_at_298_K_Å": {"Ni": 0.082, "Si": 0.077, "P": 0.077}, "rms_displacement_along_one_axis_at_0_K_Å": {"Ni": 0.043, "Si": 0.048, "P": 0.047}, "rms_displacement_by_axis_at_298_K_Å": {"Ni": {"a": 0.095, "b": 0.076, "c": 0.074}, "Si": {"a": 0.076, "b": 0.078, "c": 0.078}, "P": {"a": 0.077, "b": 0.076, "c": 0.078}}}, "ground_state": {"method": "r²SCAN", "program": "dft", "energy_above_hull_meV_per_atom": 5, "magnetic_order": "none"}, "notes_on_the_results": {"notes": ["The zone's boundary is listed only where a wave doubles the cell. The softest mode there has 53% of its kinetic energy on Ni, 33% on P and 14% on Si."]}, "run_times": {"this_property": ["r²SCAN single point (6 atoms, 1,024 k-points): 17 s on 4 vCPUs (AMD EPYC).", "r²SCAN single point, 109 runs: from 12 s (6 atoms, 1,024 k-points) to 67 s (24 atoms, 256 k-points) on 16 vCPUs, summing to 61 min.", "phonopy, phonon spectrum and thermal properties from given force constants (6 atoms): 2 s on 4 vCPUs (AMD EPYC).", "phonopy, phonon density of states from given force constants (6 atoms): 2 s on 4 vCPUs (AMD EPYC).", "phonopy, phonon dispersion from given force constants (6 atoms): 2 s on 4 vCPUs (AMD EPYC).", "Together these used 16 vCPU-hours."]}}